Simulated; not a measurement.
{"formula": "ScCo2RuB", "space_group": "P4/mmm", "property": "plasma frequency and Fermi velocity", "method": {"name": "r²SCAN", "program": "The DFT code and BoltzTraP2 26.3.1", "known_error": "In our tests on 28 metals, its plasma frequencies missed the measured ones by 13% in the median and were mostly too high, most of all in the magnets Fe and FeSn, at 1.7 and 2.6 times the measured."}, "notes": ["BoltzTraP2 interpolated the bands from 294 irreducible k-points. The sums over the Fermi surface are at 300 K, without spin–orbit coupling. The plasma frequency is Drude's, unscreened. All electrons are taken to have one mean free path λ, which isn't calculated. Correlations that make electrons heavier are left out.", "These are the figures of the magnetic order that is given, and can change much with that order.", "The remaining notes are on the crystal's structure and ground state.", "r²SCAN puts the magnetic metals Cr, Fe and Co too low in energy beside many of their compounds, so one that has been made can seem unstable, most of all where that element is among its competing phases.", "r²SCAN can give a metal moments that are too large, or that the real one lacks, and can choose the wrong order."], "structure": {"cell": {"a": 3.884, "c": 4.08}, "sites": [["Sc", "1a", 0, 0, 0], ["Co", "2e", 0, 0.5, 0.5], ["Ru", "1c", 0.5, 0.5, 0], ["B", "1d", 0.5, 0.5, 0.5]], "relaxed_in": "r²SCAN", "starting_structure": "a calculated one from the Alexandria database"}, "values": {"plasma_frequency_eV": 2.71, "rms_fermi_velocity_1e5_m_per_s": 3.05, "resistivity_times_mean_free_path_1e-16_ohm_m2": 23.0, "lowest_plasma_frequency_eV": 2.59, "highest_plasma_frequency_eV": 2.94, "resistivity_times_mean_free_path_along_best_axis_1e-16_ohm_m2": 19.7, "resistivity_times_mean_free_path_along_worst_axis_1e-16_ohm_m2": 25.1, "spin_polarisation_of_current_percent": -13}, "ground_state": {"method": "r²SCAN", "program": "dft", "energy_above_hull_meV_per_atom": 100, "magnetic_order": "ferromagnetic"}, "notes_on_the_results": {"notes": ["The plasma frequency is 2.59 eV in the ab plane and 2.94 along c, with a root mean square of 2.71.", "The resistivity times λ is 25.1 × 10⁻¹⁶ Ω m² in the ab plane and 19.7 along c, with a harmonic mean of 23.0.", "The mean plasma frequency is 1.79 eV for the majority spin and 2.04 eV for the minority spin, which add in squares. In these sums the two spins have 0.06 and 0.31 states per eV and atom, with root-mean-square velocities of 5.02 and 2.50 × 10⁵ m/s. With one relaxation time, the current's spin polarisation is 13%, in favour of the minority spin."]}, "run_times": {"this_property": ["r²SCAN single point with band energies (5 atoms, 1,452 k-points, bands at 120 k-points, spin-polarised): 31 s on 4 vCPUs (Intel Xeon).", "r²SCAN single point with band energies, 2 runs (5 atoms, 1,452 k-points, spin-polarised): 5 s (bands at 294 k-points) and 9 s (bands at 320 k-points) on 16 vCPUs (AMD EPYC).", "BoltzTraP2, band interpolation and Boltzmann transport, 2 runs (5 atoms, 10 bands): 6 s (294 irreducible k-points) and 10 s (120 irreducible k-points) on 4 vCPUs (AMD EPYC).", "Together these used 6.9 vCPU-minutes."]}}